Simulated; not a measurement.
{"formula": "MnRhIr6", "space_group": "P4/mmm", "property": "magnetic ground state among collinear orders", "method": {"name": "r²SCAN", "program": "dft", "known_error": "On metals of V to Ni other than oxides and halides in our tests, it told rightly whether a magnet has a net moment or is an antiferromagnet in 82 of 96, made strong magnets' net moments 14% too large on average, and gave moments to 13 of 22 that have no magnetic order. Its competing phases and elements may have used any of our builds. Put on one zero, their energies agreed within 0.13 meV per atom in nine of ten, but about one magnetic run in fifty ended in another state."}, "notes": ["The moments are spins alone, and a site's is that within a sphere whose radius is about 0.4 of its atom's shortest bond.", "A label such as Ir1 counts that element's sites, in the structure's order.", "The values with spin–orbit coupling rest on a further run, with no atom moved and the spins started along c. All the others leave it out.", "Plain r²SCAN's moments in the antiferromagnetic metals that we tested were about right where the measured ones are large, but 1 to 2 μB too high where those are about 2 μB or less. Plain r²SCAN also gives moments, small or large, to many metals that have no magnetic order."], "caution": "Some of these results are doubtful; see the notes after them.", "values": {"magnetic_order": "antiferromagnetic", "kind_of_order_is_decided_in_this_method": true, "net_moment_μB_per_formula_unit": 0.0, "site_moments_μB": {"Mn": [3.39, -3.39], "Ir1": [0.13, -0.13], "Ir3": [0.18, -0.18]}, "with_spin_orbit": {"sizes_of_spin_moments_μB": {"Mn": 3.37, "Ir": {"from": 0.0, "to": 0.16}}}, "without_it_on_the_same_k_points": {"sizes_of_spin_moments_μB": {"Mn": 3.37, "Ir": {"from": 0.0, "to": 0.17}}}, "list_of_orders": [{"order": "the ground state's order (spins opposed in none of the Mn–Mn pairs at 3.82 Å and all at 7.66 Å)", "energy_meV_per_magnetic_atom": -12.4}, {"order": "parallel spins", "energy_meV_per_magnetic_atom": 0}, {"order": "spins opposed in half of the Mn–Mn pairs at 3.82 Å and all at 7.66 Å", "energy_meV_per_magnetic_atom": 29}, {"order": "spins opposed in all of the Mn–Mn pairs at 3.82 Å and none at 7.66 Å", "energy_meV_per_magnetic_atom": 39}]}, "structure": {"cell": {"a": 3.826, "c": 7.654}, "sites": [["Mn", "1a", 0, 0, 0], ["Rh", "1b", 0, 0, 0.5], ["Ir", "1c", 0.5, 0.5, 0], ["Ir", "1d", 0.5, 0.5, 0.5], ["Ir", "4i", 0, 0.5, 0.2496]], "relaxed_in": "r²SCAN", "starting_structure": "a calculated one from the Alexandria database"}, "ground_state": {"method": "r²SCAN", "program": "dft", "energy_above_hull_meV_per_atom": 30}, "notes_on_the_results": {"notes": ["By their coarse meshes of k-points, the list's energies can be several meV off.", "Spins are parallel out to 5.41 Å, and opposed in 1/3 of the Mn–Mn pairs at 7.65 Å and in half at 8.56 Å. The spins form alternating (001) layers, 7.7 Å apart.", "This is the lowest state found from seven collinear starts. The list's distances and energies, per Mn, are from rougher runs with fewer k-points, on the structure relaxed from parallel spins. With the two compared states relaxed and with the full k-points, this state lies 4.5 meV per Mn below parallel spins. The list leaves out further states, from +51 up."]}}